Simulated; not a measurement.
{"formula": "Rh2PdSn2", "space_group": "P4/mbm", "property": "electric field gradients and quadrupole couplings", "method": {"name": "r²SCAN", "program": "our DFT code", "known_error": "In our tests on 74 crystals, 83 quadrupole couplings of various elements lay typically 10% from the measured ones, and within 25% four times in five, though small ones can be far off."}, "notes": ["The gradients are for atoms at rest. Vzz is the tensor's principal value of largest size. A coupling is the size of eQVzz/h, for the isotope's tabulated quadrupole moment Q (Stone, IAEA, INDC(NDS)-0833, 2021).", "Spin–orbit coupling is left out, which can move the gradients at and beside Sn. In our tests it moved some heavy elements' by next to nothing, and Bi's in Bi₂Se₃ by over half.", "The gradient at Pd is what is left of large parts that cancel. In our repeats of gradients over 0.3 × 10²¹ V/m² that passed our other checks, our DFT code's and VASP's sizes differed by over a quarter at 3 of 36 sites of Pd and 12 of 55 of Pt."], "caution": "Some of these results are doubtful; see the notes after them.", "structure": {"cell": {"a": 7.512, "c": 3.044}, "sites": [["Rh", "4g", 0.1389, 0.6389, 0], ["Pd", "2b", 0, 0, 0.5], ["Sn", "4h", 0.3416, 0.8416, 0.5]], "relaxed_in": "r²SCAN", "starting_structure": "a calculated one from the Alexandria database"}, "values": {"sites": {"Rh": {"Vzz_1e21_V_per_m2": -1.62, "asymmetry": 0.39}, "Pd": {"Vzz_1e21_V_per_m2": -4.86, "asymmetry": 0.0, "Vzz_axis": "along c (towards a neighbouring Pd)", "isotope": "105Pd", "quadrupole_coupling_size_MHz": 77.6, "highest_NQR_line_MHz": 23.3}, "Sn": {"Vzz_1e21_V_per_m2": -10.7, "asymmetry": 0.73}}}, "ground_state": {"method": "r²SCAN", "program": "our DFT code", "energy_above_hull_meV_per_atom": 95, "magnetic_order": "none"}, "notes_on_the_results": {"notes": ["By Löwdin's projections, Pd's d orbitals hold 9.46 electrons, and dxy + dx²−y² − (dxz + dyz)/2 − dz² is −0.14, with z along the axis of Vzz. These counts move charge from anions to cations, so they compare only between sites with like neighbours, and to about 0.03 electron. A positive imbalance makes Vzz more positive, but uneven p orbitals, which aren't counted, often outweigh it.", "At Rh and Sn, a coarser mesh of k-points may change the gradient by up to a quarter, or by 0.04 × 10²¹ V/m² where it is small."]}, "run_times": {"this_property": ["Our DFT code, r²SCAN single point with electric field gradients (10 atoms, 2,304 k-points): 24 s on 16 vCPUs (Intel Xeon).", "Our DFT code, r²SCAN single point with electric field gradients (10 atoms, 1,078 k-points): 50 s on 4 vCPUs (Intel Xeon).", "Our DFT code, r²SCAN single point (10 atoms, 500 k-points): 41 s on 4 vCPUs (Intel Xeon).", "Together these used 12 vCPU-minutes."]}}